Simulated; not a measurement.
{"formula": "Ca2ScRh7As3", "space_group": "I-4m2", "property": "plasma frequency and Fermi velocity", "method": {"name": "r²SCAN", "program": "The DFT code and BoltzTraP2 26.3.1", "known_error": "In our tests on 28 metals, its plasma frequencies missed the measured ones by 13% in the median and were mostly too high, most of all in the magnets Fe and FeSn, at 1.7 and 2.6 times the measured."}, "notes": ["BoltzTraP2 interpolated the bands from 1596 irreducible k-points. The sums over the Fermi surface are at 300 K, without spin–orbit coupling. The plasma frequency is Drude's, unscreened. All electrons are taken to have one mean free path λ, which isn't calculated. Correlations that make electrons heavier are left out."], "structure": {"cell": {"a": 4.058, "c": 27.305}, "sites": [["Ca", "4e", 0, 0, 0.1603], ["Sc", "2a", 0, 0, 0], ["Rh", "2b", 0, 0, 0.5], ["Rh", "4e", 0, 0, 0.2915], ["Rh", "4f", 0, 0.5, 0.0696], ["Rh", "4f", 0, 0.5, 0.5692], ["As", "2c", 0, 0.5, 0.25], ["As", "4e", 0, 0, 0.3806]], "relaxed_in": "r²SCAN", "starting_structure": "a calculated one, made by putting other elements into a structure from the Materials Project or the Crystallography Open Database and relaxing it with the learned potential PET-OMat"}, "values": {"plasma_frequency_eV": 3.25, "rms_fermi_velocity_1e5_m_per_s": 3.02, "resistivity_times_mean_free_path_1e-16_ohm_m2": 15.9, "lowest_plasma_frequency_eV": 2.56, "highest_plasma_frequency_eV": 3.54, "resistivity_times_mean_free_path_along_best_axis_1e-16_ohm_m2": 13.7, "resistivity_times_mean_free_path_along_worst_axis_1e-16_ohm_m2": 23.6}, "ground_state": {"method": "r²SCAN", "program": "dft", "energy_above_hull_meV_per_atom": 35, "magnetic_order": "none"}, "notes_on_the_results": {"notes": ["The plasma frequency is 3.54 eV in the ab plane and 2.56 along c, with a root mean square of 3.25. On their own k-mesh, these sums have 0.77 states per eV and atom at the Fermi level.", "The resistivity times λ is 13.7 × 10⁻¹⁶ Ω m² in the ab plane and 23.6 along c, with a harmonic mean of 15.9."]}, "run_times": {"this_property": ["r²SCAN single point with band energies (13 atoms, 200 k-points, bands at 45 k-points): 36 s on 4 vCPUs (AMD EPYC).", "r²SCAN single point with band energies, 9 runs (13 atoms, 200 k-points): from 16 s (bands at 106 k-points) to 79 s (bands at 641 k-points) on 16 vCPUs (AMD EPYC), summing to 6.9 min.", "BoltzTraP2, band interpolation and Boltzmann transport, 5 runs (13 atoms, 10 bands): from 2 s (45 irreducible k-points) to 14 s (1,596 irreducible k-points) on 4 vCPUs (AMD EPYC), summing to 26 s.", "Together these used 1.9 vCPU-hours."]}}